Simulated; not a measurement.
{"formula": "CdS2O6F2", "space_group": "P-3", "property": "electric field gradients and quadrupole couplings", "method": {"name": "r²SCAN+rVV10", "program": "dft", "known_error": "In our tests on 74 crystals, 83 quadrupole couplings of various elements lay typically 10% from the measured ones, and within 25% four times in five, though small ones can be far off."}, "notes": ["The gradients are for atoms at rest. Vzz is the tensor's principal value of largest size. A coupling is the size of eQVzz/h, for the isotope's tabulated quadrupole moment Q (Stone, IAEA, INDC(NDS)-0833, 2021).", "The remaining notes are on the crystal's structure and ground state.", "The gap in r²SCAN+rVV10 is typically 20 to 30% too narrow, by our tests."], "values": {"sites": {"Cd": {"Vzz_1e21_V_per_m2": -0.92, "asymmetry": 0.0}, "S": {"Vzz_1e21_V_per_m2": 8.11, "asymmetry": 0.0, "isotope": "33S", "quadrupole_coupling_size_MHz": 13.6, "highest_NQR_line_MHz": 6.8}, "O": {"Vzz_1e21_V_per_m2": 13.5, "asymmetry": 0.17, "Vzz_axis": "towards a neighbouring S", "isotope": "17O", "quadrupole_coupling_size_MHz": 8.38, "highest_NQR_line_MHz": 2.5}, "F": {"Vzz_1e21_V_per_m2": 24.6, "asymmetry": 0.0}}}, "structure": {"cell": {"a": 5.129, "c": 6.888}, "sites": [["Cd", "1a", 0, 0, 0], ["S", "2d", "1/3", "2/3", 0.2423], ["O", "6g", 0.0651, 0.3865, 0.1927], ["F", "2d", "1/3", "2/3", 0.4685]], "relaxed_in": "r²SCAN+rVV10", "starting_structure": "a calculated one from the Alexandria database"}, "ground_state": {"method": "r²SCAN+rVV10", "program": "dft", "energy_above_hull_meV_per_atom": 0, "magnetic_order": "none"}, "notes_on_the_results": {"notes": ["By Löwdin's projections, O's p orbital along the axis of Vzz holds 1.47 electrons, and the two across it 1.78 each on average. These counts move charge from anions to cations, so they compare only between sites with like neighbours, and to about 0.03 electron. In our tests such counts followed large changes of a gradient, but not always those of about 10%."]}, "run_times": {"this_property": ["r²SCAN+rVV10 single point with electric field gradients (11 atoms, 288 k-points): 17 s on 4 vCPUs (Intel Xeon).", "r²SCAN+rVV10 single point (11 atoms, 288 k-points): 20 s on 4 vCPUs (Intel Xeon).", "Together these used 2.5 vCPU-minutes."]}}